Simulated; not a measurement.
{"formula": "MgNiGa2", "space_group": "Cmcm", "property": "plasma frequency and Fermi velocity", "method": {"name": "r²SCAN", "program": "The DFT code and BoltzTraP2 26.3.1", "known_error": "In our tests on 28 metals, its plasma frequencies missed the measured ones by 13% in the median and were mostly too high, most of all in the magnets Fe and FeSn, at 1.7 and 2.6 times the measured."}, "notes": ["BoltzTraP2 interpolated the bands from 1980 irreducible k-points. The sums over the Fermi surface are at 300 K, without spin–orbit coupling. The plasma frequency is Drude's, unscreened. All electrons are taken to have one mean free path λ, which isn't calculated. Correlations that make electrons heavier are left out."], "values": {"plasma_frequency_eV": 5.86, "rms_fermi_velocity_1e5_m_per_s": 7.83, "resistivity_times_mean_free_path_1e-16_ohm_m2": 11.8, "lowest_plasma_frequency_eV": 4.5, "highest_plasma_frequency_eV": 6.54, "resistivity_times_mean_free_path_along_best_axis_1e-16_ohm_m2": 9.77, "resistivity_times_mean_free_path_along_worst_axis_1e-16_ohm_m2": 18.2}, "structure": {"cell": {"a": 3.886, "b": 9.1, "c": 6.897}, "sites": [["Mg", "4c", 0, 0.0661, 0.25], ["Ni", "4c", 0, 0.7818, 0.25], ["Ga", "8f", 0, 0.3545, 0.0544]], "relaxed_in": "r²SCAN", "starting_structure": "a calculated one from the Alexandria database"}, "ground_state": {"method": "r²SCAN", "program": "dft", "energy_above_hull_meV_per_atom": 0, "magnetic_order": "none"}, "notes_on_the_results": {"notes": ["The plasma frequency is 6.54 eV along a, 6.33 along c and 4.50 along b, with a root mean square of 5.86. On their own k-mesh, these sums have 0.33 states per eV and atom at the Fermi level.", "The resistivity times λ is 9.77 × 10⁻¹⁶ Ω m² along a, 10.3 along c and 18.2 along b, with a harmonic mean of 11.8."]}, "run_times": {"this_property": ["r²SCAN single point with band energies (8 atoms, 400 k-points, bands at 120 k-points): 18 s on 4 vCPUs (AMD EPYC).", "r²SCAN single point with band energies, 6 runs (8 atoms, 400 k-points): from 8 s (bands at 320 k-points) to 29 s (bands at 1,980 k-points) on 16 vCPUs (AMD EPYC), summing to 85 s.", "BoltzTraP2, band interpolation and Boltzmann transport, 4 runs (8 atoms, 5 bands): from 9 s (120 irreducible k-points) to 27 s (1,980 irreducible k-points) on 4 vCPUs (Intel Xeon), summing to 62 s.", "Together these used 28 vCPU-minutes."]}}